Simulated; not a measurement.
{"reaction": "[TiF₆]²⁻ + e⁻ ⇌ [TiF₆]³⁻", "what": "Reduction of Ti(IV) with 6 × fluoride, at a net charge of −2, to Ti(III), with no proton", "ligand": {"name": "fluoride", "as_a_neutral_molecule": "HF", "SMILES_without_its_movable_protons,_and_with_its_donors_numbered": "[F-:1]"}, "about": "An equilibrium in water at 25 °C and infinite dilution, of the sort that decides what wet etches, cleans and polishes dissolve and keep in solution. A complex here has one central atom, and is given in its lowest form found, with whatever number of bound waters that has. Ions and ligands are crossed to fill series, so many of these species would really precipitate, polymerise or react further, or form too slowly to be seen, and none of that is considered.", "series": ["Reduction of M(IV) with 6 × fluoride, at a net charge of −2, to M(III), with no proton", "Reduction of Ti(IV) with 6 × L, at a net charge of −2, to Ti(III), with no proton", "Reduction of Ti(IV) with n × fluoride, at a net charge of −2, to Ti(III), with no proton", "Reduction of Ti(IV) with 6 × fluoride, at a net charge of q, to Ti(III), with no proton"], "method": {"solvent": "There are two models of the water, both inside a continuum. The fuller one gives each solute 12 explicit outer waters, beyond any that are bound to its centre. The other has no outer waters. The continuum has no hydrogen bonds, and hydrates small or highly charged ions too weakly, so without outer waters a reaction that neutralises charge is often too favourable by many powers of ten.", "structures": "The learned potential OrbMol-v2, with a cheap continuum and corrections from DFT, searched the number of bound waters, the donors, the protons' places, the shape and the conformation. The lowest forms were then relaxed in B3LYP-D4 by PySCF, in C-PCM water with SMD's radii, with def2-SVP on H to F, def2-TZVP on heavier atoms (less the main groups' f functions), and diffuse functions on N, chalcogens and halogens. They were ranked by their free energy in ωB97M-V, the main method, less 8 kJ/mol for each bound water, which is our estimate of its gain from outer waters. The lowest was given outer waters, as were any close second and any likely form with one or two more bound waters, which may last only among outer ones. The lowest of those was then taken, by that method and the potential's vibrations, or by DFT's own where those were in doubt. It's used in every method. The model with no outer waters uses the form from which that cluster was begun, which needn't be its own lowest. Except under its clusters, a species is described below as it is with no outer waters.", "outer_waters": "The learned potential searched about 250 arrangements of the outer waters on that form, and B3LYP-D4 relaxed the whole of the likeliest cluster in which the solute keeps its protons and ligands. Its vibrations are from one-sided differences of DFT's forces, less the potential's estimate of their anharmonic error. A solute X has the chemical potential of X(H₂O)₁₂, less that of (H₂O)₁₂ at a twelfth of the liquid's concentration. One minimum so stands for the liquid's many arrangements. Bound waters may come off as it relaxes, which leaves more than 12 outer ones, and those further ones are subtracted at water's own chemical potential. The solute's conformation isn't searched again among the waters, so it may keep an inner hydrogen bond that they would really open. A free ligand, or an ion with only water's ligands, usually has the mean of two or three independent searches. Any CCSD(T) value with outer waters is ωB97M-V's, plus what CCSD(T) changes in the reaction without them, in which each proton is for this counted as H₃O⁺ less H₂O. There is none if a species has another form among the waters.", "free_energies": "All methods share the terms for nuclear motion: a rigid rotor with B3LYP-D4's unscaled harmonic vibrations, from differences of its forces, with Grimme's free-rotor entropy for modes under about 100 cm⁻¹. Small imaginary wavenumbers, which waters' nearly free turns often give, count as real. The terms include the spin's multiplicity and the symmetry number, which for a complex and its clusters is that of its donors on the nearest ideal polyhedron, halved if it's chiral and its ligand isn't. A linear complex has the whole molecule's, if that is larger. Other forms, conformers and orbital degeneracy aren't counted. Solutes are at 1 mol/L, and water is the pure liquid.", "stand_ins": "So it searched again, with a closed-shell element standing in for the centre, for the forms and outer waters of [TiF₆]²⁻, and for the forms and outer waters of [TiF₆]³⁻. DFT relaxed both results with the real element, and the second was taken if it was clearly lower or a new form.", "energies": "Final energies are single points by PySCF, in the def2-TZVPD basis with density fitting, in SMD's continuum of water at 25 °C, with SMD18's radii for Br and I and at least 2 Å for each metal. Elements past Kr have def2's scalar-relativistic core potentials, and there is no other relativity, no spin–orbit coupling and no counterpoise correction. The second continuum is C-PCM, with 1.2 times the van der Waals radii (1.32 Å for H, and at least 2.4 Å for metals) and no surface tensions. The values in a vacuum are on the same structures. There most ions with two or more negative charges don't bind their last electrons, which only the basis holds in. Open shells are unrestricted. Several fillings of the centre's open shell were tried where its levels lie close.", "water": "With outer waters, a water molecule's chemical potential is the step from (H₂O)₁₂ to (H₂O)₁₃, by the means of about 16 searches of each. Without them, it's that of one molecule in the continuum, at 55.34 mol/L.", "protons": "With outer waters, the proton's chemical potential is calculated, as the step from (H₂O)₁₂ to H⁺(H₂O)₁₂. Without them it isn't calculated: its hydration free energy is −1112.5 kJ/mol, which Tissandier and colleagues derived from measurements (as given by Kelly, Cramer and Truhlar, J. Phys. Chem. B 111, 408).", "electrons": "The electron is at the standard hydrogen electrode, with H₂ gas at 1 bar calculated in the same method.", "properties": "Charges, spins and Wiberg's bond orders are of ωB97M-V's orbitals in SMD, in intrinsic atomic orbitals that are built on the free atoms' Hartree–Fock orbitals. The frontier levels are that calculation's too, where the lowest empty one is often a diffuse state, and the dipole is about the centre of mass.", "tests": "Of 464 species that were searched again with twice the starts, 13 came out over 14 kJ/mol lower with outer waters, which is 2.5 powers of ten in a constant, and 13 as much higher. The largest fall was 25 kJ/mol. Of 925 searches of outer waters on ions that had several, 1 ended over 25 kJ/mol above their middle one, or the lower of two. Such a stray is left out, but wouldn't be noticed in a complex with a ligand, which nearly always has only one. In 189 reactions with no outer waters, ωB97M-V/def2-QZVPPD was 2.9 kJ/mol from the main method on average (4.2% of their free energies' mean size). In 189 reactions with no outer waters, ωB97M-V by Psi4 was 0.9 kJ/mol from the main method on average (1.3% of their free energies' mean size).", "runs": "The runs below include those on rival forms, whose warnings needn't apply to the forms that are used."}, "results": [{"model": "with 12 outer waters", "equation": "[TiF₆]²⁻ + e⁻ ⇌ [TiF₆]³⁻", "known_error": "Against 76 potentials that were measured, or follow from measured constants, ωB97M-V's values with 12 outer waters were 0.20 V off on average (34% of their mean size), with a mean error of +0.12. The other methods' average misses were: PBE0-D3(BJ) 0.19, r²SCAN-D4 0.31, CCSD(T) 0.08 (on 12). Between like-charged cases that differ only in the ion or the ligand, the 104 changes were off by 35% of their measured mean size, and 96% of the 83 of 0.2 V or more had the right sign. Within one oxidation state, the 46 changes were off by 14% of their measured mean size, and 100% of the 35 of 0.2 V or more had the right sign. The check of ωB97M-V, whose marks were 0.3 V, 50% and 85%, was passed. Too few have this case's charges or this ion or this ligand to give an error for those.", "scatter": "Independent searches of one solute's outer waters scatter by about 6 kJ/mol, which here is a standard deviation of about 0.08 in the value.", "standard potential against the hydrogen electrode, in V": {"ωB97M-V": -0.64, "PBE0-D3(BJ)": -0.74, "r²SCAN-D4": -1.26}, "agreement": "The 3 methods agree in sign, and span 0.62, or 97% of ωB97M-V's value. They share the structures and the model of the water, whose errors aren't in that spread."}, {"model": "with no outer waters", "equation": "[TiF₆]²⁻ + e⁻ ⇌ [TiF₆]³⁻", "known_error": "Against 76 potentials that were measured, or follow from measured constants, ωB97M-V's values with no outer waters were 0.47 V off on average (83% of their mean size), with a mean error of +0.43. The other methods' average misses were: PBE0-D3(BJ) 0.36, r²SCAN-D4 0.27, LC-ωPBE-D3(BJ) 0.44, CCSD(T) 0.29 (on 12). Between like-charged cases that differ only in the ion or the ligand, the 104 changes were off by 29% of their measured mean size, and 99% of the 83 of 0.2 V or more had the right sign. Within one oxidation state, the 46 changes were off by 18% of their measured mean size, and 100% of the 35 of 0.2 V or more had the right sign. The check of ωB97M-V, whose marks were 0.3 V, 50% and 85%, was missed. Too few have this case's charges or this ion or this ligand to give an error for those.", "standard potential against the hydrogen electrode, in V": {"ωB97M-V": -1.43, "PBE0-D3(BJ)": -1.81, "r²SCAN-D4": -2.33, "LC-ωPBE-D3(BJ)": -1.5}, "agreement": "The 4 methods agree in sign, and span 0.90, or 63% of ωB97M-V's value. They share the structures and the model of the water, whose errors aren't in that spread.", "in_another_continuum": {"ωB97M-V in C-PCM": -1.53}}], "free_energy's_parts_kJ_per_mol, with H₂ as the reductant": {"ωB97M-V energy in a vacuum": 2320.6, "ωB97M-V SMD solvation": -1043.5, "the protons' cited hydration": -1112.5, "B3LYP-D4 nuclear motion, with spin and symmetry": -26.9, "total with no outer waters": 137.6, "ωB97M-V change to the model with outer waters": -76.2, "total with 12 outer waters": 61.4}, "species": [{"species": "[TiF₆]²⁻", "spin": "singlet", "coordination_number": 6, "shape": "octahedral", "bonds_to_the_centre": [{"donor": "F", "B3LYP-D4_lengths_Å": [1.883, 1.883, 1.884, 1.884, 1.884, 1.884], "ωB97M-V_bond_orders": [0.62, 0.62, 0.62, 0.62, 0.62, 0.62]}], "ωB97M-V_charges_e": {"Ti": 1.66, "F, on average": -0.61}, "ωB97M-V_levels_eV": {"highest filled": -11.841, "lowest empty": 0.884}, "ωB97M-V_dipole_D": 0.01, "ωB97M-V_SMD_solvation_energy_kJ_per_mol": -846.5, "B3LYP-D4_zero_point_energy_kJ_per_mol": 29.7, "B3LYP-D4_symmetric_stretch_of_the_bonds_to_the_centre_cm⁻¹": 573, "symmetry_number": 24, "searched": {"relaxations by the learned potential": 704, "constitutions ranked by DFT": 7, "forms that DFT began to relax": 4}, "B3LYP-D4_harmonic_wavenumbers_cm⁻¹": "131 137 143 261 261 264 265 265 268 436 436 511 512 512 573", "B3LYP-D4_atoms_Å": "Ti 0.000 0.000 0.000; F -0.788 1.348 1.054; F -1.596 -0.996 0.086; F 0.787 -1.349 -1.055; F 0.622 -0.858 1.558; F -0.620 0.856 -1.559; F 1.596 0.997 -0.083", "its_clusters_with_outer_waters": [{"hydrogen_bonds_given_to_the_outer_waters": 0, "hydrogen_bonds_taken_from_them": 8, "ωB97M-V_charge_on_them_e": -0.37, "B3LYP-D4_bonds_to_the_centre_Å": {"F": [1.859, 1.866, 1.872, 1.875, 1.907, 1.908]}, "ωB97M-V_chemical_potential_less_that_with_no_outer_waters_kJ_per_mol": -13.2}], "the_first_cluster's_B3LYP-D4_atoms_Å": "Ti 0.000 0.000 0.000; F -0.471 1.696 0.597; F -1.491 -0.085 -1.118; F 0.536 -1.729 -0.599; F -0.970 -0.815 1.382; F 1.028 0.744 -1.376; F 1.536 0.015 1.133; O -2.740 -2.280 -2.230; H -2.475 -3.030 -1.643; H -2.317 -1.491 -1.835; O -1.961 -4.425 -0.698; H -1.120 -4.725 -1.077; H -1.722 -4.115 0.211; O -1.236 -2.868 -4.417; H -1.575 -3.697 -4.787; H -1.847 -2.653 -3.662; O -1.137 -3.556 1.789; H -0.208 -3.802 1.574; H -1.139 -2.581 1.708; O 1.034 -3.110 -2.889; H 0.769 -2.622 -2.082; H 0.237 -3.077 -3.475; O 1.432 -3.915 0.750; H 1.470 -4.607 0.049; H 1.192 -3.105 0.253; O 1.453 -5.488 -1.552; H 1.265 -4.703 -2.125; H 0.717 -6.098 -1.705; O 4.008 0.441 0.063; H 3.140 0.251 0.478; H 4.646 0.404 0.792; O 2.444 -2.107 2.723; H 2.232 -2.867 2.148; H 2.118 -1.340 2.214; O 2.390 -0.617 -3.406; H 1.999 -1.512 -3.340; H 1.939 -0.115 -2.700; O 3.639 3.004 -0.865; H 3.503 2.930 -1.821; H 3.807 2.078 -0.560; O 1.311 3.875 0.424; H 0.706 3.111 0.470; H 2.109 3.539 -0.045"}, {"species": "[TiF₆]³⁻", "spin": "doublet", "spins_tried": ["doublet"], "ωB97M-V_⟨S²⟩": 0.751, "coordination_number": 6, "shape": "octahedral", "bonds_to_the_centre": [{"donor": "F", "B3LYP-D4_lengths_Å": [1.95, 1.95, 2.033, 2.034, 2.035, 2.035], "ωB97M-V_bond_orders": [0.52, 0.52, 0.4, 0.4, 0.4, 0.4]}], "ωB97M-V_charges_e": {"Ti": 1.45, "F, on average": -0.74}, "ωB97M-V_spin_on_the_centre": 0.93, "ωB97M-V_levels_eV": {"highest filled": -6.151, "lowest empty": 1.079}, "ωB97M-V_dipole_D": 0.0, "ωB97M-V_SMD_solvation_energy_kJ_per_mol": -1890.0, "B3LYP-D4_zero_point_energy_kJ_per_mol": 24.1, "B3LYP-D4_symmetric_stretch_of_the_bonds_to_the_centre_cm⁻¹": 467, "symmetry_number": 24, "searched": {"relaxations by the learned potential": 352, "constitutions ranked by DFT": 2, "forms that DFT began to relax": 3}, "B3LYP-D4_harmonic_wavenumbers_cm⁻¹": "120 149 156 164 169 194 228 246 250 327 341 386 390 445 467", "B3LYP-D4_atoms_Å": "Ti 0.000 0.000 0.000; F -1.783 0.565 -0.550; F 0.573 -0.127 -1.947; F -0.573 0.127 1.947; F 1.783 -0.565 0.550; F -0.588 -1.948 -0.051; F 0.588 1.948 0.051", "its_clusters_with_outer_waters": [{"hydrogen_bonds_given_to_the_outer_waters": 0, "hydrogen_bonds_taken_from_them": 10, "ωB97M-V_charge_on_them_e": -0.69, "B3LYP-D4_bonds_to_the_centre_Å": {"F": [1.921, 1.963, 1.997, 2.032, 2.032, 2.049]}, "ωB97M-V_chemical_potential_less_that_with_no_outer_waters_kJ_per_mol": -96.4}], "the_first_cluster's_B3LYP-D4_atoms_Å": "Ti 0.000 0.000 0.000; F -1.534 1.041 -0.505; F 0.869 0.425 -1.787; F -0.830 -0.444 1.801; F 1.590 -1.004 0.562; F -0.768 -1.659 -0.803; F 0.836 1.680 0.823; O -4.472 0.728 2.312; H -4.440 0.866 1.334; H -3.634 1.135 2.638; O -1.967 1.573 3.161; H -1.609 2.376 2.720; H -1.503 0.833 2.702; O -0.726 3.606 1.687; H -0.184 4.217 2.207; H -0.092 2.923 1.345; O -3.108 -1.731 2.349; H -3.712 -0.953 2.361; H -2.226 -1.321 2.180; O 2.071 2.628 -2.613; H 1.586 1.808 -2.341; H 2.655 2.342 -3.331; O 3.182 2.583 -0.027; H 2.955 2.701 -0.976; H 2.322 2.288 0.360; O 3.192 -0.751 -2.545; H 3.683 -0.561 -1.718; H 2.302 -0.384 -2.346; O -4.905 -1.391 -1.559; H -5.774 -1.703 -1.266; H -4.248 -1.957 -1.067; O -4.218 1.055 -0.424; H -3.235 1.051 -0.481; H -4.497 0.207 -0.841; O 4.091 -0.063 0.080; H 3.228 -0.455 0.338; H 3.890 0.901 0.035; O -3.051 -2.809 -0.196; H -3.170 -2.496 0.734; H -2.183 -2.406 -0.458; O 1.270 -3.389 1.762; H 1.404 -2.527 1.306; H 2.019 -3.933 1.480"}], "run_times": ["a search by a learned potential (OrbMol-v2, with a cheap continuum), with single points by B3LYP-D4 in C-PCM water in PySCF, 2 runs (3 to 10 atoms): 18 to 57 s each on 8 vCPUs (AMD EPYC).", "relaxation of the likeliest forms by B3LYP-D4 in C-PCM water, in PySCF, 3 runs (3 to 7 atoms): 17 to 50 s each on 4 vCPUs (AMD EPYC).", "a search by a learned potential (OrbMol-v2, with a cheap continuum), with single points and forces by B3LYP-D4 in C-PCM water in PySCF, 2 runs (7 to 10 atoms): 78 to 106 s each on 8 vCPUs (AMD EPYC, Intel Xeon).", "a search by a learned potential (OrbMol-v2, with a cheap continuum and a closed-shell stand-in for the centre), with single points by B3LYP-D4 in C-PCM water in PySCF (10 atoms): 66 s on 8 vCPUs (AMD EPYC).", "a search by a learned potential (OrbMol-v2, with a cheap continuum and a closed-shell stand-in for the centre), with single points and forces by B3LYP-D4 in C-PCM water in PySCF, 2 runs (7 to 10 atoms): 61 to 94 s each on 8 vCPUs (AMD EPYC).", "vibrations by B3LYP-D4 in C-PCM water, in PySCF, 4 runs (2 to 7 atoms): 5 to 159 s each on 4 vCPUs (AMD EPYC).", "def2-TZVPD single points in PySCF, in four functionals in SMD water, and in ωB97M-V also in C-PCM and a vacuum, 6 runs (2 to 7 atoms): 5 to 221 s each on 4 vCPUs (AMD EPYC).", "a search for forms with more bound waters by a learned potential (OrbMol-v2, with a cheap continuum), with single points by B3LYP-D4 in C-PCM water in PySCF (10 atoms): 27 s on 8 vCPUs (AMD EPYC).", "a search of outer waters by a learned potential (OrbMol-v2, with a cheap continuum), 2 runs (43 atoms): 562 to 598 s each on 32 vCPUs (AMD EPYC).", "relaxation with outer waters by B3LYP-D4 in C-PCM water, in PySCF, 4 runs (43 atoms): 1,445 to 4,217 s each on 16 vCPUs (AMD EPYC, Intel Xeon).", "a search of outer waters by a learned potential (OrbMol-v2, with a cheap continuum), with a closed-shell stand-in for the centre, 2 runs (43 atoms): 737 to 940 s each on 32 vCPUs (AMD EPYC, Intel Xeon).", "vibrations with outer waters by B3LYP-D4 in C-PCM water, in PySCF, 3 runs (43 atoms): 1,486 to 2,685 s each on 32 vCPUs (AMD EPYC, Intel Xeon).", "def2-TZVPD single points in PySCF, in three functionals in SMD water, 2 runs (43 atoms): 476 to 1,068 s each on 16 vCPUs (AMD EPYC).", "relaxation of the likeliest forms by B3LYP-D4 in C-PCM water, in PySCF, 2 runs (7 atoms): 142 to 151 s each on 8 vCPUs (AMD EPYC).", "relaxation by B3LYP-D4 in C-PCM water, in PySCF (2 atoms): 17 s on 4 vCPUs (AMD EPYC)."]}